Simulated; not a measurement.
{"formula": "LaYO2(O2)", "space_group": "Cm", "property": "Seebeck coefficient against doping and temperature", "of": {"carriers": "holes"}, "method": {"name": "Boltzmann equation at a constant relaxation time, on r²SCAN's bands with spin–orbit coupling", "program": "The DFT code and BoltzTraP2 26.3.1"}, "notes": ["BoltzTraP2 interpolated the bands from 411 k-points that symmetry leaves distinct, and misses further points near the edges by about 1 meV.", "Each mass is that of one parabolic band with as many holes and the same conductivity or Seebeck coefficient.", "The values without an axis are for grains of all orientations side by side. In so low a symmetry the axes are the conductivity's principal ones, which are found anew at each doping and temperature.", "While one sign of carrier conducts, the coefficient depends on how the relaxation time changes with energy, and not on its length. The second set of values has scattering in proportion to the density of states, which in doped crystals missed measurements by more, nearly always falling short, and sometimes had the wrong sign.", "Doping only moves the Fermi level in the static crystal's bands, which is crude at 10²¹ per cm³. Phonon drag and polarons are left out, and whether the crystal can be so doped or so heated isn't calculated.", "The remaining notes are on the crystal's structure and ground state.", "The gap in r²SCAN is typically 20 to 30% too narrow, by our tests."], "caution": "Some of these results are doubtful; see the notes after them.", "structure": {"cell": {"a": 6.66, "b": 3.981, "c": 6.462, "beta": 98.01}, "sites": [["La", "2a", 0, 0, 0], ["Y", "2a", 0.398, 0, 0.4614], ["O", "2a", 0.0522, 0, 0.387], ["O", "2a", 0.3546, 0, 0.1062], ["O", "2a", 0.624, 0, 0.7869], ["O", "2a", 0.7826, 0, 0.6462]], "relaxed_in": "r²SCAN", "starting_structure": "a calculated one from the Alexandria database"}, "values": {"net_doping_per_cm3": [1e+18, 1e+19, 1e+20, 1e+21], "seebeck_coefficient_microvolt_per_K": {"300 K": [738, 540, 345, 174], "600 K": [834, 635, 438, 244], "900 K": [872, 674, 475, 278]}, "seebeck_coefficient_with_scattering_by_density_of_states_microvolt_per_K": {"300 K": [635, 437, 243, 81], "600 K": [766, 567, 371, 188], "900 K": [834, 636, 438, 247]}, "seebeck_coefficient_by_axis_microvolt_per_K": {"best conducting": {"300 K": [735, 537, 343, 170], "600 K": [824, 626, 428, 233], "900 K": [857, 658, 460, 262]}, "second": {"300 K": [734, 536, 343, 180], "600 K": [853, 655, 457, 265], "900 K": [894, 696, 498, 301]}, "third": {"300 K": [754, 556, 360, 174], "600 K": [829, 631, 433, 238], "900 K": [875, 676, 478, 282]}}, "conductivity_over_relaxation_time_1e18_per_ohm_m_s": {"300 K": [0.011, 0.11, 1.0, 9.0], "600 K": [0.0071, 0.071, 0.7, 6.6], "900 K": [0.0057, 0.057, 0.56, 5.4]}, "conductivity_over_relaxation_time_by_axis_1e18_per_ohm_m_s": {"best conducting": {"300 K": [0.019, 0.19, 1.8, 15], "600 K": [0.012, 0.12, 1.2, 11], "900 K": [0.0088, 0.088, 0.88, 8.4]}, "second": {"300 K": [0.0091, 0.091, 0.89, 7.6], "600 K": [0.0065, 0.065, 0.64, 6.2], "900 K": [0.0057, 0.057, 0.57, 5.6]}, "third": {"300 K": [0.0045, 0.045, 0.44, 3.9], "600 K": [0.003, 0.03, 0.3, 2.8], "900 K": [0.0024, 0.024, 0.24, 2.3]}}, "fermi_level_below_the_valence_band_top_eV": {"300 K": [-0.15, -0.09, -0.03, 0.04], "600 K": [-0.38, -0.26, -0.14, -0.02], "900 K": [-0.63, -0.45, -0.27, -0.08]}, "conductivity_mass_in_electron_masses": {"300 K": [2.6, 2.6, 2.7, 3.1], "600 K": [4.0, 4.0, 4.0, 4.3], "900 K": [5.0, 5.0, 5.0, 5.2]}, "seebeck_mass_in_electron_masses": {"300 K": [6.6, 6.6, 6.8, 7.6], "600 K": [7.0, 7.0, 7.0, 6.9], "900 K": [6.2, 6.2, 6.2, 6.1]}, "highest_power_factor_over_relaxation_time_1e10_W_per_m_K2_s": {"300 K": 27, "600 K": 39, "900 K": 42}, "doping_at_that_power_factor_per_cm3": {"300 K": 1e+21, "600 K": 1e+21, "900 K": 1e+21}, "seebeck_coefficient_at_that_power_factor_microvolt_per_K": {"300 K": 174, "600 K": 244, "900 K": 278}, "gap_of_these_bands_eV": 4.11}, "ground_state": {"method": "r²SCAN", "program": "dft", "energy_above_hull_meV_per_atom": 28, "magnetic_order": "none"}, "notes_on_the_results": {"notes": ["The bands have a gap of 4.11 eV, against a gap of 4.11 eV without spin–orbit coupling. r²SCAN puts empty f bands too low and filled ones too high, so these results would be unreliable if the narrow f bands of La lay near a band edge, which this calculation doesn't tell.", "Within 0.3 eV of their top, the valence bands have maxima at the zone-boundary point k = (0.5, 0.5, −0.5) (2 valleys), at the zone-boundary point k = (1, 0, −0.5) (one valley, 0.05 eV lower) and at the zone-boundary point k = (1, 0, −0.5) (one valley, 0.11 eV lower). Here k is in the reciprocal axes of the conventional cell. Valleys with a barrier of under 15 meV between them count as one.", "The highest power factor is sought among the dopings of 10¹⁷ to 10²¹ per cm³ that give the coefficient the carriers' own sign, and leave the Fermi level within 0.5 eV of the gap. At 300, 600 and 900 K it is still rising at one of those limits."], "on_the_method": {"known_error": "In our only tests with gaps over 1 eV in r²SCAN, on three oxides and TiCoSb, whose gaps reach 2.2 eV, it fell short of all 14 measured coefficients, typically by a third."}}, "run_times": {"this_property": ["r²SCAN+SOC single point with band energies, 2 runs (6 atoms, 108 k-points): 14 s (bands at 141 k-points) and 37 s (bands at 310 k-points) on 16 vCPUs (AMD EPYC).", "BoltzTraP2, band interpolation and Boltzmann transport (6 atoms, 12 bands, 411 irreducible k-points): 9 s on 4 vCPUs (Intel Xeon).", "BoltzTraP2, band interpolation and search for valleys (6 atoms, 12 bands, 411 irreducible k-points): 4 s on 4 vCPUs (Intel Xeon).", "Together these used 14 vCPU-minutes."]}}